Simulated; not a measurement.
{"formula": "Rb2CrF6", "space_group": "Fm-3m", "property": "lattice thermal conductivity", "of": {"temperature_K": 300}, "method": {"name": "the phonons' Boltzmann equation with three-phonon, four-phonon and isotope scattering but none by spins, and wave-like tunnelling between branches, on forces from r²SCAN+U", "program": "The DFT code, phono3py 4.13 and FourPhonon 1.3, with our own scripts for the force constants", "known_error": "Our test against measurement left out runs that failed such a check."}, "notes": ["The crystal is taken as perfectly ordered, and any mixing of its elements on one kind of site, as in a solid solution, would usually lower the conductivity, and greatly if their masses differ widely.", "Wavevectors q are in the reciprocal axes of the conventional cell.", "The remaining notes are on the crystal's structure and ground state.", "A real form can lie above another if it is made at high pressure or temperature. DFT can also misrank two forms, as r²SCAN puts rutile above anatase, and hcp Co above bcc.", "In our tests on five chlorides and bromides, the gap in r²SCAN with a U was up to 1.5 eV too narrow. We have tested no fluoride, whose gap may be several eV too narrow.", "r²SCAN+U can choose the wrong magnetic order, or give one to a crystal that really has none."], "caution": "Some of these results are doubtful; see the notes after them.", "values": {"conductivity_W_per_m_K": null}, "structure": {"cell": {"a": 8.49}, "sites": [["Rb", "8c", 0.25, 0.25, 0.25], ["Cr", "4a", 0, 0, 0], ["F", "24e", 0.2153, 0, 0]], "relaxed_in": "r²SCAN+U (U = 1 eV on Cr)", "starting_structure": "a calculated one from the Materials Project"}, "ground_state": {"method": "r²SCAN+U", "program": "dft", "energy_above_hull_meV_per_atom": 8, "magnetic_order": "ferromagnetic", "kind_of_order_is_decided_in_this_method": false}, "notes_on_the_results": {"notes": ["Those differ slightly, which adds to the error of any difference between the runs, and can by itself fail a check.", "The conductivity isn't settled, since the fitted force constants miss the cubic forces by 35.0%, where the limit is 25%. That is a failure of the fit, which in a magnet or a metal can come of the electrons changing their state as the atoms move.", "Its phonons' widths are on average 10.4% of their frequencies, where we trust this perturbation theory only up to 8%. Without four-phonon scattering, whose calculated rates are unsure once they are so high, the mean width would be 4.1%. The solution itself came to 1.09 W/(m K), as a mean over directions. That and the figures below may be far off, and count as no values. In our tests, crystals that were too anharmonic mostly came out at 0.4 to 0.9 times their measured conductivities, but CuI at 4 times. The force constants were fitted to the forces in 56 randomly displaced supercells, with Born charges found by perturbation theory with PBEsol+U, on the crystal as relaxed in that, with a U of 2.8 eV on Cr.", "The forces are those of the ferromagnetic state that was calculated, at 0 K. Its spins or orbitals then have less symmetry than the crystal, so the fit averages the force constants over their domains, and misses the harmonic forces by 8.9%. Heat that the spins carry is left out, and so is their scattering of phonons. That scattering would lower the lattice's part, above all where the spins are disordered. In our test at 300 K, MnF₂, MnO and MnTe, and NiO and Fe₂O₃ with a U, came out at 0.7 to 1.4 times their measured conductivities, but Cr₂O₃ at 3.4 times.", "The heat capacity is 2.10 MJ/(m³ K). In displacements as large as classical thermal motion's, the cubic forces are 23% of the harmonic ones. The strongest bonds set that figure, which says little of a loosely held atom. Over all the modes, most of which carry little heat, the phonons' widths are on average 10.4% of their frequencies, and would be 4.1% without four-phonon scattering. Four-phonon collisions make 21% of the scattering of those that carry the heat.", "Half of the heat is carried by phonons below 44 cm⁻¹, and nine tenths below 76, in a spectrum that reaches 660 and whose widest gap runs from 431 to 582. Half is carried by free paths of over 5.8 nm, in modes that hold 2.8% of the heat capacity. Half is carried by phonons that are faster than 1.7 km/s, and half by those that live longer than 3.2 ps. These medians follow whichever modes still carry the heat, so more scattering can raise them.", "By frequency, in steps of 20 cm⁻¹ from zero, the shares of the heat are 12, 32, 37, 10, 2 and 3%, with 4% above 120. By branch, counted from the lowest at each wavevector, the first 6 carry 25, 27, 34, 2, 3 and 1%, and the other 21 together 9%.", "These are the 8 modes with the largest shares of the heat on this mesh of 1,331 wavevectors, each with its number of equivalent wavevectors, its frequency, speed and lifetime, and their joint share: branch 3 at q = (3/11, 1/11, 1/11), ×24, 34 cm⁻¹, 2.9 km/s, 7.0 ps, 4.4%; branch 3 at q = (1/11, 1/11, 1/11), ×8, 19 cm⁻¹, 3.1 km/s, 10 ps, 3.5%; branch 3 at q = (2/11, 2/11, 0), ×12, 30 cm⁻¹, 2.9 km/s, 8.4 ps, 2.8%; branch 3 at q = (3/11, 3/11, 1/11), ×24, 46 cm⁻¹, 2.8 km/s, 4.9 ps, 2.5%; branch 3 at q = (5/11, 3/11, 1/11), ×48, 59 cm⁻¹, 2.4 km/s, 3.4 ps, 2.5%; branch 3 at q = (4/11, 2/11, 0), ×24, 45 cm⁻¹, 2.6 km/s, 5.2 ps, 2.4%; branch 3 at q = (4/11, 2/11, 2/11), ×24, 51 cm⁻¹, 2.8 km/s, 4.0 ps, 2.0%; branch 3 at q = (5/11, 1/11, 1/11), ×24, 50 cm⁻¹, 2.6 km/s, 4.3 ps, 1.9%. The modes nearest Γ also stand for the longer waves that the mesh misses, so their shares, and those of the lowest frequencies, depend on the mesh. The four-phonon rates are sampled at random, so the lifetime and share of a mode that is scattered mostly that way can be far off.", "It would be 33% higher without four-phonon scattering, the same with one isotope of each element, and 3% lower by relaxation times, which treat every collision as resisting the flow. Tunnelling between modes gives 24% of it, or 0.26 W/(m K), which is left out of the shares of the heat above. Our own correction for the longest sound waves, which phono3py's mesh samples poorly, gives 4% of the conductivity. In grains of 100 nm, whose walls scatter every phonon, it is 1.02 W/(m K), or 94% as much. That includes 0.26 W/(m K) of tunnelling, which was calculated again with the walls' scattering added to the modes' widths. Of the heat in those grains, tunnelling aside, half is carried below 44 cm⁻¹ and nine tenths below 78, and the lowest three branches carry 85%. Tunnelling isn't calculated again for the mean values without four-phonon scattering and with one isotope of each element, but is held at 0.26 W/(m K).", "By the fitted force constants, the lowest optical mode at Γ is 77 cm⁻¹, with 100% of its kinetic energy on F; and the lowest mode of the waves that double the cell, at L, is 38 cm⁻¹, moving the atoms mostly across the wavevector, with 47% of its kinetic energy on Rb, 35% on F and 18% on Cr. Under 40 cm⁻¹ the fit can be off by tens of cm⁻¹, and can hide a weak instability. A mode can be low because its atoms are heavy, so these shares needn't show which atom is held most loosely.", "At 300 K its phonons are strongly damped. Heat then also shifts their frequencies, which is left out, and can change the value by a third or more.", "A separate calculation of its harmonic spectrum, by frozen waves, found no imaginary mode at its own wavevectors.", "The remaining notes are on the crystal's structure and ground state.", "The crystal lies 8 meV per atom above another structure of this formula, one from OQMD in space group P-3m1.", "The magnetic order is undecided, since the lowest states are too close to rank with confidence."]}, "run_times": {"this_property": ["Drawing of randomly displaced supercells: 1 s on 4 vCPUs (Intel Xeon).", "r²SCAN+U single point, 57 runs (spin-polarised): from 20 s (27 atoms, 12 k-points) to 4.0 min (45 atoms, 16 k-points) on 16 vCPUs, summing to 72 min.", "r²SCAN+U single point, 3 runs (45 atoms, 9 k-points, spin-polarised): 7.0 to 13 min each on 16 vCPUs (AMD EPYC), summing to 30 min.", "PBEsol+U single point, 4 runs (9 atoms, spin-polarised): from 6 s (3×3×3 k-mesh, light settings) to 8 s (4×4×4 k-mesh) on 4 vCPUs (AMD EPYC), summing to 27 s.", "PBEsol+U search for the lowest filling of the orbitals, 2 runs (9 atoms, 16 k-points, spin-polarised, light settings): 3 to 13 s each on 4 vCPUs (AMD EPYC).", "PBEsol+U relaxation (9 atoms, 4×4×4 k-mesh, spin-polarised, 6 steps): 13 s on 4 vCPUs (AMD EPYC).", "PBEsol+U relaxation (9 atoms, 6×6×6 k-mesh, spin-polarised, 2 steps): 8 s on 16 vCPUs (AMD EPYC).", "PBEsol+U single point with band energies, 2 runs (9 atoms, 6×6×6 k-mesh, spin-polarised): 16 s (bands at 27 k-points) and 17 s (bands at 60 k-points) on 4 vCPUs (AMD EPYC).", "PBEsol+U DFPT permittivity and Born charges with their ground state (9 atoms, 5×5×5 k-mesh, further k-points of its own for the field's response, spin-polarised): 16 s on 16 vCPUs (AMD EPYC).", "phono3py and FourPhonon, phonon Boltzmann transport with three-phonon scattering and randomly sampled four-phonon processes, after a fit of force constants to given forces (9 atoms, 1,331 three-phonon q-points): 72 s on 16 vCPUs (AMD EPYC).", "Together these used 28 vCPU-hours."]}}